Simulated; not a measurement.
{"formula": "SbI3", "space_group": "R-3", "property": "point defect", "of": {"defect": "Al on Sb's site"}, "method": {"name": "HSE06 supercell at one k-point, with the atoms held where r²SCAN+rVV10 left them after a search in PBEsol, and corrected for its size", "program": "VASP 6.6.1, with our DFT code for the band gap and the permittivities, and pydefect 0.10.1 for the correction"}, "notes": ["Charges from 0 to −2 were calculated, in a supercell of 48 atoms whose images lie 13.3 Å apart. There, at one mean-value k-point, away from Γ, VASP relaxed nine defect structures with PBEsol, and then, with r²SCAN+rVV10, the best at each charge that the defect held. A relaxation stops, often at its first step in the second functional, once it is predicted to gain under 4 meV more in the first or 8 meV in the second, and that gain is counted. One that runs out of steps may have up to 50 meV left. The size correction (after Kumagai and Oba) uses a static permittivity of 7 to 22 by axis.", "Only the nearest neighbours are listed, so longer bonds may be left out.", "The remaining notes are on the crystal's structure and ground state.", "The gap of a halide in r²SCAN+rVV10 is typically 25 to 35% too narrow, by our tests.", "With spin–orbit coupling a gap in r²SCAN+rVV10 is usually too narrow, so it needn't be nearer the real one than the gap without."], "caution": "Some of these results are doubtful; see the notes after them.", "structure": {"cell": {"a": 7.424, "c": 20.703}, "sites": [["Sb", "6c", 0, 0, 0.1683], ["I", "18f", 0.0058, 0.3366, 0.919]], "relaxed_in": "r²SCAN+rVV10", "starting_structure": "a measured one from the Crystallography Open Database"}, "values": {"host_band_gap_eV": 2.61, "stable_charges": [0, -1, -2], "further_charges_may_be_stable": true, "transition_levels": [{"charges": "0/-1", "above_valence_band_eV": 2.43, "below_conduction_band_eV": 0.19}, {"charges": "-1/-2", "above_valence_band_eV": 2.45, "below_conduction_band_eV": 0.16}]}, "ground_state": {"method": "r²SCAN+rVV10", "program": "our DFT code", "energy_above_hull_meV_per_atom": 0, "magnetic_order": "none"}, "notes_on_the_results": {"notes": ["VASP then ran HSE06 on three of the defect's structures and on the perfect cell, with the atoms held. Those are the states that were stable in r²SCAN or might become so, and the hybrid hasn't tested any other charge. The valence-band top is the perfect cell's highest level, moved by r²SCAN's step from its k-point to the true top, and the gap of 2.6 eV is HSE06's by our DFT code. These values leave out spin–orbit coupling, which narrows the ground state's gap by 0.41 eV.", "As the Fermi level rises through the gap, the defect's charge goes from 0 to −1, then −2. (0/−1) lies 2.43 eV above the valence-band top and 0.19 eV below the conduction-band bottom. (−1/−2) lies 2.45 eV above the valence-band top and 0.16 eV below the conduction-band bottom. No positive state was found to be stable in the gap.", "Counting from the valence-band top, the study from r²SCAN+rVV10's energies, in the same gap, has (0/−1) at 2.33 eV; (−1/−2) at 2.48 eV.", "At a charge of −2, it has 6 I at 3.00 to 3.06 Å, where Sb had 6 I at 3.00 to 3.07 Å. At a charge of −1, with one unpaired electron and 43% of the atoms' spin on one Al, it has 6 I at 2.87 to 2.94 Å, where Sb had 6 I at 3.00 to 3.07 Å. At a charge of 0, it has 6 I at 2.74 to 2.82 Å, where Sb had 6 I at 3.00 to 3.07 Å.", "No run was made at a positive charge, since the search stops where PBEsol shows no level of the defect's own for more holes, so such a state isn't ruled out. That near the conduction-band bottom, and at so high a charge, (−1/−2) may not lie in the gap at all, given the error of the correction for the cell's size. Not every starting structure settled in the search for a distortion that traps a hole at a charge of −2, so a lower state at a charge of −1 may have been missed.", "The charge −1 is stable by only 0.01 eV, which is within this method's error, so it may not be stable at all. In the study in r²SCAN, the last electron at a charge of −1 and −2 is bound hardly more deeply, if at all, than one that traps itself in the perfect crystal, which gains 0.41 eV with its self-interaction avoided. So it may belong or pass to the host, and those charges may not be stable. HSE06 often makes so wide a gap too narrow, by a few tenths of an eV or, in the widest, by over 2 eV, so levels may lie further from one edge or both than is given, and one just inside the true gap may be missed."], "on_the_method": {"known_error": "This sort of defect wasn't checked systematically, but donors' levels deeper than 0.1 eV were 0.3 eV from measured ones on average, and anion vacancies' 0.5 eV."}}, "run_times": {"this_property": ["Our DFT code, r²SCAN single point, 2 runs (8 atoms): 9 s (3×3×3 k-mesh) and 13 s (5×5×5 k-mesh) on 4 vCPUs (AMD EPYC).", "Our DFT code, r²SCAN single point with band energies, 3 runs (8 atoms, 3×3×3 k-mesh): from 11 s (bands at 15 k-points) to 17 s (bands at 51 k-points) on 4 vCPUs (AMD EPYC), summing to 43 s.", "Our DFT code, HSE06 single point with band energies (8 atoms, 3×3×3 k-mesh, bands at 6 k-points): 50 s on 16 vCPUs (AMD EPYC).", "Our DFT code, r²SCAN single point with band energies (8 atoms, 4×4×4 k-mesh, bands at 4 k-points): 12 s on 4 vCPUs (AMD EPYC).", "Our DFT code, r²SCAN DFPT Γ-point phonons, permittivity and Born charges with their ground state (8 atoms, 4×4×4 k-mesh, further k-points of its own for the field's response): 23 s on 16 vCPUs (AMD EPYC).", "pydefect, finite-size charge corrections, 17 runs: 2 to 4 s each on 4 vCPUs, summing to 41 s.", "Its runs, timed or not, include those on the perfect crystal, and the semilocal search for the defect's structures."]}}